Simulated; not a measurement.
{"formula": "BiInSe3", "space_group": "Pnma", "property": "band gap", "method": {"name": "HSE06, without phonons or spin–orbit coupling, but for the values that name the coupling", "program": "dft", "known_error": "In our tests on 56 compounds of Tl, Pb or Bi, HSE06 without spin–orbit coupling missed the measured gap by 0.5 eV on average, and was usually too wide."}, "notes": ["HSE06's band edges were sought on its k-mesh, at points where the ground state's bands lie at or near their edges, and where its own levels pointed to a narrower gap. So a place that symmetry doesn't fix is usually taken from those bands, and is only rough.", "The change that spin–orbit coupling makes to the gap is from HSE06 made self-consistent with it.", "HSE06's band edges weren't searched for again with the coupling, so its gap with that may really be narrower.", "In our tests on 16 gaps under 4 eV, HSE06 with the coupling was 0.2 eV narrower than measured on average, and it can be 1 eV narrower in an ionic crystal.", "Coordinates of k are in the reciprocal axes of the conventional cell."], "caution": "The crystal's structure or ground state is in some doubt; see the notes after the results.", "structure": {"cell": {"a": 9.821, "b": 4.073, "c": 13.677}, "sites": [["Bi", "4c", 0.0224, 0.25, 0.1474], ["In", "4c", 0.1523, 0.25, 0.5446], ["Se", "4c", -0.0003, 0.25, 0.3822], ["Se", "4c", 0.1634, 0.25, 0.9716], ["Se", "4c", 0.3023, 0.25, 0.7094]], "relaxed_in": "r²SCAN+rVV10", "starting_structure": "a calculated one from the Alexandria database"}, "values": {"band_gap_eV": 1.73, "gap_type": "indirect", "valence_top_at": "near k = (0, 0.17, 0)", "conduction_bottom_at": "Γ", "least_direct_gap_eV": 1.93, "least_direct_gap_at": "Γ", "band_gap_with_spin_orbit_eV": 1.3, "least_direct_gap_with_spin_orbit_eV": 1.51}, "measured": ["Measured on InBiSe3 (alloy, R-3m): band gap 0.85 eV (film, optical)."], "ground_state": {"method": "r²SCAN+rVV10", "program": "dft", "energy_above_hull_meV_per_atom": 0, "band_gap_eV": 1.38, "band_gap_with_spin_orbit_eV": 1.0, "magnetic_order": "none"}, "notes_on_the_results": {"notes": ["At their nearest, the two edges' k-points lie 0.26 Å⁻¹ apart.", "The remaining notes are on the crystal's structure and ground state.", "The ground state's band edges weren't searched for again with spin–orbit coupling, so its gap with that may be too wide."]}, "run_times": {"this_property": ["HSE06 single point with band energies (20 atoms, 32 k-points, bands at 6 k-points): 71 s on 32 vCPUs (AMD EPYC).", "HSE06 single point with band energies (20 atoms, 8 k-points, bands at 1 k-point): 33 s on 16 vCPUs (AMD EPYC).", "HSE06+SOC single point with band energies (20 atoms, 8 k-points, bands at 1 k-point): 2.2 min on 32 vCPUs (AMD EPYC).", "Together these used 2.0 vCPU-hours."]}}